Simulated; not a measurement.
{"formula": "InAs", "space_group": "F-43m", "property": "point defect", "of": {"defect": "O on As's site"}, "method": {"name": "DD-RSH-CAM supercell at one k-point, with the atoms relaxed from where r²SCAN+rVV10 left them after a search in PBEsol, and corrected for its size, with r²SCAN+rVV10's changes of energy in a larger supercell of 128 atoms", "program": "VASP 6.6.1, with our DFT code for the band gap and the permittivities, and pydefect 0.10.1 for the correction", "known_error": "Seventeen donors' levels were 0.19 eV from measured ones on average, but the six deeper than 0.1 eV were 0.4 off and the worst 1.7; those tests had no larger supercell and no relaxation in the hybrid."}, "notes": ["Those differ slightly, which adds to the error of any difference between the runs, and can by itself fail a check.", "Charges from +1 to −3 were calculated, in a supercell of 54 atoms whose images lie 12.9 Å apart. There, at one mean-value k-point, away from Γ, VASP relaxed 15 defect structures with PBEsol, and then, with r²SCAN+rVV10, the best at each charge that the defect held. A relaxation stops, often at its first step in the second functional, once it is predicted to gain under 4 meV more in the first or 8 meV in the second, and that gain is counted. One that runs out of steps may have up to 50 meV left. The size correction (after Kumagai and Oba) uses a static permittivity of 14.9, from our DFT code's perturbation theory with r²SCAN. That functional gives this crystal a direct gap of only 0.15 eV, so the permittivity is a rough one, from a coarse k-mesh that avoids the points of high symmetry.", "Only the nearest neighbours are listed, so longer bonds may be left out."], "caution": "Some of these results are doubtful; see the notes after them.", "values": {"host_band_gap_eV": 0.47, "stable_charges": [1, 0], "further_charges_may_be_stable": true, "transition_levels": [{"charges": "+1/0", "above_valence_band_eV": null, "below_conduction_band_eV": null}]}, "structure": {"cell": {"a": 6.082}, "sites": [["In", "4a", 0, 0, 0], ["As", "4c", 0.25, 0.25, 0.25]], "relaxed_in": "r²SCAN+rVV10", "starting_structure": "a measured one from the Crystallography Open Database"}, "ground_state": {"method": "r²SCAN+rVV10", "program": "our DFT code", "energy_above_hull_meV_per_atom": 0, "magnetic_order": "none"}, "notes_on_the_results": {"notes": ["VASP then relaxed the perfect cell and five of the defect's structures in DD-RSH-CAM, on the same lattice but without dispersion forces. The perfect cell's atoms hardly moved. The valence-band top is the perfect cell's highest level, moved by r²SCAN's step from its k-point to the true top, and the gap of 0.5 eV is DD-RSH-CAM's by our DFT code. DD-RSH-CAM's share of exact exchange falls from 100% at short range to 7% at long range, which is the inverse of the crystal's electronic permittivity, and is half way between at 0.4 Å.", "With r²SCAN+rVV10, VASP also relaxed the states that are stable or nearly so in a larger supercell, of 128 atoms whose images lie 17.2 Å apart, and corrected them likewise. That changed their energies by −0.16 eV at +1 and −0.07 eV at 0. DD-RSH-CAM wasn't run in that cell, and its energies at those charges are given the same changes.", "As the Fermi level rises through the gap, the defect's charge goes from +1 to 0. (+1/0) isn't settled: at a charge of 0, not every starting structure settled in the search for a distortion that traps its electron. It isn't known whether the defect can turn negative.", "Counting from the valence-band top, the study from r²SCAN+rVV10's energies, in HSE06's gap of 0.4 eV, has (+1/0) not settled.", "At a charge of +1, it has 4 In at 2.33 to 2.43 Å, where As had 4 In at 2.63 Å.", "The defect's own relaxation in DD-RSH-CAM gained 0.00 eV at +1, 0.00 eV at 0, 0.01 eV at −1, 0.03 eV at −2 and 0.05 eV at −3.", "These further numbers aren't settled. By DD-RSH-CAM's own states, at +1, 0, −1, −2 and −3, (+1/0) lies 0.22 eV inside the conduction band.", "The remaining notes are on the crystal's structure and ground state.", "In r²SCAN+rVV10, a gap as narrow as this crystal's is often half the real one, or less."]}, "run_times": {"this_property": ["Our DFT code, r²SCAN DFPT permittivity and Born charges with their ground state (2 atoms, 9×9×9 k-mesh, 14×14×14 k-mesh for the density and further k-points of its own for the field's response): 18 s on 4 vCPUs (Intel Xeon).", "Our DFT code, RPA@r²SCAN dielectric matrix at one q-point with its ground state (2 atoms, 2×2×2 k-mesh, 505 empty bands, 150 eV screening cutoff): 3 s on 4 vCPUs (Intel Xeon).", "Our DFT code, DD-RSH-CAM single point (2 atoms, 7×7×7 k-mesh): 9 s on 16 vCPUs (Intel Xeon).", "Our DFT code, DD-RSH-CAM's screened stand-in single point with band energies, 2 runs (2 atoms, 7×7×7 k-mesh): 13 s (bands at 1 k-point) and 17 s (bands at 2 k-points) on 16 vCPUs (Intel Xeon).", "Our DFT code, r²SCAN single point, 2 runs (2 atoms): 2 s (6×6×6 k-mesh) and 6 s (9×9×9 k-mesh) on 4 vCPUs (AMD EPYC 9R45).", "Our DFT code, r²SCAN single point with band energies, 4 runs (2 atoms, 7×7×7 k-mesh): from 3 s (bands at 2 k-points) to 5 s (bands at 4 k-points) on 4 vCPUs, summing to 16 s.", "Our DFT code, HSE06 single point with band energies, 2 runs (2 atoms, 7×7×7 k-mesh): 5 s (bands at 1 k-point) and 17 s (bands at 2 k-points) on 16 vCPUs (AMD EPYC).", "Our DFT code, r²SCAN DFPT permittivity and Born charges with their ground state (2 atoms, 5×5×5 k-mesh): 16 s on 4 vCPUs (Intel Xeon Platinum 8488C).", "Our DFT code, r²SCAN DFPT Γ-point phonons with their ground state (2 atoms, 5×5×5 k-mesh): 31 s on 4 vCPUs (Intel Xeon Platinum 8259CL).", "pydefect, finite-size charge corrections, 25 runs: 2 to 3 s each on 4 vCPUs, summing to 55 s.", "Its runs, timed or not, include those on the perfect crystal, and the semilocal search for the defect's structures."]}}